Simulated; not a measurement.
{"formula": "Zr2Ru5SnSi2", "space_group": "P4/mbm", "property": "optical response and colour of a metal", "method": {"name": "r²SCAN", "program": "dft", "known_error": "In our tests on 21 metals, its reflectance near 633 nm missed the measured one by 4 percentage points in the median, but by 19 to 28 in copper, TiN and AuAl₂, and in an earlier test by 38 in VN."}, "notes": ["The spectrum is that of independent particles, without local fields or spin–orbit coupling. The free electrons' damping isn't calculated, but taken as 0.1 eV. The transitions between bands are smeared by 0.1 eV, and their lifetimes, which would smooth peaks and dips, are left out.", "A reflectance is a flat surface's at normal incidence, and the colour is that of its mirror reflection in daylight. They and ε are means over polarisations. The film is free-standing and has that mean ε, and the sunlight is AM1.5G. The sphere is far smaller than the wavelength, and a value for a range is a mean over photon energy.", "The lowest plasmon is taken as the first energy at which ε₁ rises through zero with an ε₂ under 2, or under 5 if that zero is sharp. The strongest peak of energy loss can lie far higher. Over 8 eV ε₁ often grazes zero, so the plasmon can be many eV wide, and another zero could have counted. Its energy hasn't been tested against measurement."], "caution": "Some of these results are doubtful; see the notes after them.", "values": {"unscreened_plasma_energy_of_free_electrons_eV": 1.56, "least_unscreened_plasma_energy_over_polarisations_eV": 0.74, "polarisation_of_plasmon_and_onset": "along c", "lowest_plasmon_eV": 20.42, "interband_onset_eV": null, "reflectance_percent": {"450 nm": 52, "550 nm": 50, "633 nm": 50, "650 nm": 51}, "permittivity_at_633_nm": {"ε1": 15, "ε2": 22}, "interband_ε2": {"0.5 eV": 23, "0.75 eV": 13, "1 eV": 11, "1.25 eV": 14, "1.5 eV": 20, "2 eV": 22, "3 eV": 21, "5 eV": 11}, "colour_CIELAB": {"L*": 76, "a*": 1, "b*": -2, "C*": 2}, "sunlight_absorbed_by_an_opaque_piece_percent": 50, "daylight_through_a_10_nm_film_percent": 19, "width_of_hyperbolic_range_eV": 0.14, "absorption_of_a_small_sphere_in_water_um2_per_um3": {"400 to 700 nm": 8.4, "700 to 1350 nm": 2.7}, "mean_interband_ε2_from_800_to_2500_nm": 15}, "structure": {"cell": {"a": 9.778, "c": 3.264}, "sites": [["Zr", "4g", 0.1741, 0.6741, 0], ["Ru", "2c", 0, 0.5, 0.5], ["Ru", "8j", 0.0707, 0.2122, 0.5], ["Sn", "2a", 0, 0, 0], ["Si", "4g", 0.3755, 0.8755, 0]], "relaxed_in": "r²SCAN", "starting_structure": "a calculated one from the Alexandria database"}, "ground_state": {"method": "r²SCAN", "program": "dft", "energy_above_hull_meV_per_atom": 0, "magnetic_order": "none"}, "notes_on_the_results": {"notes": ["The free electrons' plasma energy is 1.56 eV (0.7 across c and 2.5 along c). The plasmon is given for light polarised along c, where the crystal conducts best. That polarisation's ε₁ first rises through zero at 0.88 eV, but with an ε₂ of 9.6 that is too damped to count as a plasmon. The lowest zero that is sharp, or has little loss, is the plasmon at 20.42 eV.", "Up to 8 eV, the mean ε₂ of the transitions between bands has a local peak of 24 at 2.6 eV. For light polarised along c, the ε₂ of the transitions between bands is already over 1 at 0.3 eV, the lowest energy that is looked at, so no onset is given. A clear window, in which it stays under 1 just above the plasmon, is looked for only where the plasmon lies under 5 eV.", "At 633 nm, depending on the polarisation, it reflects 53% across c and 45% along c, a contrast of 8 points.", "The absorption of a small sphere of it in water has no strong, clear peak between 0.5 and 5 eV, but rises to 45 μm² per μm³ by 5 eV. The sphere's plasmon needs ε₁ near −3.5 and a small ε₂.", "From 0.54 eV to 0.68 eV the crystal is hyperbolic: ε₁ is negative for one polarisation and positive for another, and in both larger in size than ε₂. The loss matters least at 0.60 eV, where ε is 27 + 16i across c and −28 + 26i along c. Its lower end is set by the negative ε₁, and just beyond it ε is −37 + 38i along c. Its upper end is set by the negative ε₁, and just beyond it ε is −16 + 16i along c.", "Its free electrons move almost only along one direction. Such a metal often opens a gap by a Peierls distortion, which needs a larger cell or less symmetry than the relaxation allows."]}, "run_times": {"this_property": ["r²SCAN single point with independent-particle optics (20 atoms, 224 k-points, 112-point k-mesh for the optics, 290 bands, k·p interpolation between the k-points): 7.2 min on 4 vCPUs (Intel Xeon)."]}}